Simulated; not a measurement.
{"formula": "Yb4Zr3O12", "space_group": "P1", "property": "magnetic ground state among collinear orders", "method": {"name": "r²SCAN", "program": "dft", "known_error": "On compounds of Ce, Yb and the actinides in our tests, it told rightly whether a magnet has a net moment or is an antiferromagnet in 29 of 41, and gave moments to 30 of 43 that have no magnetic order. Its competing phases and elements may have used any of our builds. Put on one zero, their energies agreed within 0.13 meV per atom in nine of ten, but about one magnetic run in fifty ended in another state."}, "notes": ["The moments are spins alone, and a site's is that within a sphere whose radius is about 0.4 of its atom's shortest bond.", "A label such as Yb1 counts that element's sites, in the structure's order.", "The values with spin–orbit coupling rest on a further run, with no atom moved and the spins started along c. All the others leave it out.", "r²SCAN binds trivalent Yb too weakly, by about 0.6 eV for each Yb atom beyond its usual error, and divalent YbCl₂ by 0.4, in our tests against measurement. It also puts Yb's filled 4f levels too high, which narrows the gap of a compound of divalent Yb or closes it.", "Beside the open 4f shell of trivalent Ce, Eu or Yb, the gap in r²SCAN usually opens at the 4f levels, and was 4 to 8 times too narrow in our tests on five oxides.", "With spin–orbit coupling a gap in r²SCAN is usually too narrow, so it needn't be nearer the real one than the gap without."], "caution": "Some of these results are doubtful; see the notes after them.", "values": {"magnetic_order": "antiferromagnetic", "kind_of_order_is_decided_in_this_method": false, "net_moment_μB_per_formula_unit": 0.0, "site_moments_μB": {"Yb1": [0.92, -0.92], "Yb2": [0.92, -0.92], "Yb3": [0.92, -0.92], "Yb4": [0.92, -0.92], "O2": [0.04, -0.04], "O9": [0.04, -0.04], "O10": [0.03, -0.03]}, "with_spin_orbit": {"sizes_of_spin_moments_μB": {"Yb": 0.85}}, "without_it_on_the_same_k_points": {"sizes_of_spin_moments_μB": {"Yb": 0.92}}, "list_of_orders": [{"order": "the ground state's order (spins opposed in none of the Yb1–Yb4 pairs at 3.48 Å, none of the Yb3–Yb4 pairs at 3.48 Å, none of the Yb1–Yb3 pairs at 3.49 Å, none of the Yb1–Yb2 pairs at 3.52 Å, all at 3.54 Å and none of the Yb2–Yb3 pairs at 3.55 Å)", "energy_meV_per_magnetic_atom": -0.7}, {"order": "spins opposed in all of the Yb1–Yb4 pairs at 3.48 Å, none of the Yb3–Yb4 pairs at 3.48 Å, none of the Yb1–Yb3 pairs at 3.49 Å, none of the Yb1–Yb2 pairs at 3.52 Å, all at 3.54 Å and none of the Yb2–Yb3 pairs at 3.55 Å", "energy_meV_per_magnetic_atom": -0.6}, {"order": "spins opposed in none of the Yb1–Yb4 pairs at 3.48 Å, all of the Yb3–Yb4 pairs at 3.48 Å, none of the Yb1–Yb3 pairs at 3.49 Å, none of the Yb1–Yb2 pairs at 3.52 Å, none at 3.54 Å and none of the Yb2–Yb3 pairs at 3.55 Å", "energy_meV_per_magnetic_atom": -0.3}, {"order": "parallel spins", "energy_meV_per_magnetic_atom": 0}]}, "structure": {"cell": {"a": 6.32, "b": 6.324, "c": 6.322, "alpha": 98.94, "beta": 99.6, "gamma": 99.3}, "sites": [["Yb", "1a", 0, 0, 0], ["Yb", "1a", 0.0912, 0.5521, 0.253], ["Yb", "1a", 0.5333, 0.2975, 0.1729], ["Yb", "1a", 0.7006, 0.8287, 0.4689], ["Zr", "1a", 0.2527, 0.0811, 0.5531], ["Zr", "1a", 0.3922, 0.6933, 0.8616], ["Zr", "1a", 0.781, 0.3898, 0.7235], ["O", "1a", 0.0739, 0.6012, 0.9019], ["O", "1a", 0.2162, 0.2566, 0.2941], ["O", "1a", 0.3198, 0.7654, 0.5444], ["O", "1a", 0.3366, 0.0099, 0.9305], ["O", "1a", 0.4491, 0.3733, 0.7674], ["O", "1a", 0.4681, 0.6344, 0.1755], ["O", "1a", 0.5721, 0.1267, 0.4635], ["O", "1a", 0.7138, 0.7537, 0.8052], ["O", "1a", 0.8158, 0.5067, 0.4418], ["O", "1a", 0.8189, 0.2784, 0.0282], ["O", "1a", 0.9755, 0.1299, 0.6797], ["O", "1a", 0.9852, 0.8737, 0.2987]], "relaxed_in": "r²SCAN", "starting_structure": "a guess, made by putting other elements into another crystal's structure, and relaxing or resizing it with learned potentials"}, "ground_state": {"method": "r²SCAN", "program": "dft", "energy_above_hull_meV_per_atom": 0}, "notes_on_the_results": {"notes": ["By their coarse meshes of k-points, the list's energies can be several meV off.", "The lowest orders that were compared lie within 1 meV per magnetic atom of each other, so in this method the crystal would order only below about 10 K, if at all, unless other pairs of spins couple more strongly.", "The magnetic order is undecided, since the lowest states are too close to rank with confidence. One of them has a net moment of 2.0 μB per formula unit, and the values are for another. Spins are parallel out to 3.52 Å, and opposed in all of the Yb1–Yb2 pairs at 3.54 Å and in none of the Yb2–Yb3 pairs at 3.55 Å.", "This is the lowest state found from 33 collinear starts. The list's distances and energies, per Yb, are from rougher runs with fewer k-points, on the structure relaxed from parallel spins. With the full k-points, and relaxed only where that promised a gain, this state lies 0.7 meV per Yb below parallel spins. Relaxing this order promised next to no gain, so its structure is the one to which the parallel start relaxed. In the rougher runs, an opposed order at +0.5 meV per Yb has a gap in r²SCAN that is 0.19 eV wider than parallel spins'. The list leaves out further states, from −0.3 up.", "The ground state's band edges weren't searched for again with spin–orbit coupling, so its gap with that may be too wide."]}}